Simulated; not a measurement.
{"title": "A matched pair for the selective deposition of Mo: MoO₂(acac)₂, with SiMe₃(NMe₂) as the inhibitor, on Mo(110) and on Al₂O₃", "precursor": "MoO₂(acac)₂ [bis(acetylacetonato)dioxomolybdenum]", "inhibitor": "SiMe₃(NMe₂) [(dimethylamino)trimethylsilane]", "co-reactant": "H₂ [hydrogen]", "series": ["Selective deposition: each precursor, after SiMe₃(NMe₂) [(dimethylamino)trimethylsilane], on two surfaces. The first is bare Mo(110), and the second is amorphous Al₂O₃ with 7.2 OH per nm²", "Selective deposition: MoO₂(acac)₂ [bis(acetylacetonato)dioxomolybdenum], after each inhibitor, on two surfaces. The first is bare Mo(110), and the second is amorphous Al₂O₃ with 7.2 OH per nm²"], "method": "Plane-wave PAW DFT, on periodic slabs. Learned potentials quenched any glass and proposed the poses and paths, and r²SCAN+rVV10 refined the lowest, so it gives the structures, bond lengths and charges. The other functionals' energies are single points on those structures, with hybrids only where the slab has a gap. A lower pose or path may exist, and only a few sorts of first reaction were searched. On a layer those were up to three sorts at what is left of the surface, and one attack on the inhibitor.", "known_errors": "Such calculations failed our test of whether they predict a measured selectivity. A kinetic rule, which we fixed beforehand, turned their energies into a call of growth on one surface, on the other, or with no selectivity. It was right for 22 of 50 published cases (44%), where always saying “no selectivity” is right for 25. Of the 25 selective cases it got 6 and had 3 backwards, and it called 9 of the other 25 selective. Where all the functionals agreed it was right for 19 of 38. On 24 further cases it got 11, as does that same guess. This tests the slabs, the energies and that rule together, and says nothing of any one energy's accuracy. The simpler comparisons of rates that are given here weren't tested themselves, and neither they nor the methods' agreement should be read as a forecast of whether or where a film grows. Each surface is one small, ideal patch, which is taken to stay as it is. A rate is that of the most reactive site that was found, however scarce, so a face with few such sites can seem as reactive as one with many. Steps, grain boundaries, dirt, later reactions, the precursor's decomposition in the gas and the growth of nuclei are left out, so a ratio of first steps' rates isn't a film's selectivity. This method's transition states missed our check against measurements: r²SCAN+rVV10 put 18 of 19, mostly of small molecules on silicon and metals, lower against the gas than experiments do, and was off by 0.38 eV on average (76% of their mean size, or 3.7 decades in a rate at 250 °C), and rev-vdW-DF2 by 0.30 eV (59%). A second check judged r²SCAN+rVV10's mean errors by pass marks that we fixed beforehand. Its measurements are mostly of small molecules, and its desorptions mostly of weakly bound ones, near 200 K. The 55 free-energy barriers to desorption from metals were 22% off, mostly too high, which passes, but is no better than guessing one value for all (rev-vdW-DF2 was 30% off, mostly too low, and misses). Without Au and Ag r²SCAN+rVV10's error is 32%, which would miss. The 31 on bare oxides and graphite were 18% off, which passes (rev-vdW-DF2 was 29% off, and misses). The 20 prefactors of desorption were 1.5 decades off, mostly too high, which only just passes, but is no better than guessing one value for all. The 16 free-energy barriers to a first reaction on metals were 26% off, mostly too low, which misses (rev-vdW-DF2 was 26% off, mostly too low, and misses). The 14 free-energy barriers to a layer's decomposition on metals were 51% off, mostly too high, which misses, and is no better than guessing one value for all (rev-vdW-DF2 was 50% off, and misses). The worst was four times too high, in a perfect layer that left its fragments no free site, and 3 more layers gave no value. The 10 chances that a precursor reacts at a collision were 4.2 decades off, too high in 8, which misses, and is no better than guessing one value for all (rev-vdW-DF2 was 4.0 decades off, too high in 8, and misses). About half of those references are our estimates from the dose that saturates a face, whereas the calculation is for its best site. The 12 chances that H₂ or CH₄ reacts at a collision with a metal were 1.6 decades off, too high in 12, which passes (rev-vdW-DF2 was 1.0 decades off, too high in 10, and passes). The 43 full layers' densities were 27% off, which misses. On metals the outcome was right for 42 of 43 molecules that react on heating, and 18 of 27 that leave whole, which misses. Another 5 of its slowest cases hadn't ended. No rate was checked for a precursor of Mo, Ru or Hf, on a native oxide, or for any precursor on a layer. The Al₂O₃ slab isn't in its lowest form. The values here count from the slab as it was prepared, unless they say otherwise.", "definitions": "Energies are electronic ones, in eV, with no zero-point term. A binding energy, a top and a reaction energy count from the surface and the molecule apart, and are negative where they lie lower. A reaction's top is its highest saddle, or what stands in for one, and its products may lie higher still. Its barrier is that top above the whole molecule's bound state, as it's given. No barrier was searched between that state and the gas or a path's start, so the desorption barrier is taken as the binding's size. A reaction's values are those of the site where its path was followed, and its product may lie lower at another. A table of the fastest reaction's rates takes each method's own fastest at each temperature. But on a layer each reaction's way in from the gas was followed too, and gives the top where it's the harder step. A layer's loss counts from the intact layer, with any co-reactant apart. It's that of one of the better-held molecules, so a weaker one may go sooner, and the last ones later. A method that has no value for it is given r²SCAN+rVV10's in the fates. Those and the uptakes are a freshly dosed layer's, before any co-reactant. A star marks what is bound to the surface, and ·H a molecule or ligand that has taken up a hydrogen.", "rates": {"about": "Rates are by transition-state theory, from each named method's energies on r²SCAN+rVV10's structures, with a value for each temperature. The spread is the range of the methods' logarithms. rev-vdW-DF2 and optB88-vdW are close kin, so their agreement shows little. Gases are ideal, with their translation, rigid rotation, symmetry number and spin. Calculated vibrations are r²SCAN+rVV10's harmonic ones, of the whole molecule and of the surface's light atoms that it engages. A small imaginary one counts as real, and any under 50 cm⁻¹ is raised to that. Estimated vibrations come from a rule of ours, which turns a gas's rigid motions into soft vibrations and is fitted to calculated ones, so their prefactors are only typical ones. On 919 calculated states, most of them outside that fit, it misses the free energy's thermal part by 12% on average (about 13-fold in a rate at 280 °C), and by far more with bulky ligands, so it's shifted to match a like calculated state where there is one. For a bulky precursor that is bonded or reacting on an insulator's layer, that shift instead comes from fits of ours to how tightly its structure is held, made on about 4,000 calculated states. With each face left out in turn, they miss those states' thermal part by 5% on average (about threefold in a rate at 250 °C). They're less sure in the most crowded states, and at a top that is no saddle. On a conductor's layer the same fits are used, and are less sure, since they were made on insulators. They're corrected there by half of their mean miss on the clean face, for that precursor or else for others. Every site is taken to cover 0.2 nm², to match the calculated one, to ignore its neighbours and to trap each molecule that strikes it while it's empty. Desorption follows from that by detailed balance. “At once” marks a constant over kT/h, about 10¹³ s⁻¹, where this theory fails and no spread is given. A reaction's rate is how fast an unreacted site is converted for good, if that were its only reaction. A product can fall back until its by-product leaves, or until a further step uses it up, which is assumed to take a second. Only the time that a site spends unreacted is counted, so a rate can exceed that step's. A layer's group that leaves as a molecule counts as lost only once it's in the gas. An H atom that splits off an arriving molecule on a metal is assumed not to return. The rate includes the wait for a molecule, so it can't exceed the collisions, and methods that all reach that limit may still differ on the barrier. Tunnelling, other conformers and a weakly bound molecule's free gliding are left out, so the spread isn't the whole error. These are single steps on an ideal face, and not rates of growth.", "celsius": [150, 250, 350], "pressures_Pa": {"precursor": 10, "inhibitor": 100, "co-reactant": 100}}, "surfaces": {"Mo(110)": {"is": "bare Mo(110)", "work_function_eV": {"r²SCAN+rVV10": 4.75}}, "Al₂O₃": {"is": "amorphous Al₂O₃ with 7.2 OH per nm²", "note": "This is one patch of 1.1 nm² of one glass, whose sites differ from each other and from other patches'.", "slab's_band_edges_from_the_vacuum_eV": {"r²SCAN+rVV10": {"highest_filled": -6.72, "lowest_empty": -2.13}, "HSE06-D3(BJ)": {"highest_filled": -7.6, "lowest_empty": -1.92}}}}, "precursor_on_the_clean_surfaces": {"Mo(110)": {"cell": "1.54 nm², 88 atoms before the gas, 3×3 k-points and 540 eV", "doubts": ["Some of these results are doubtful; see the notes after them."], "whole_molecule": {"held_by": "3 bonds between its Mo and the face's Mo, 7 bonds between its O and the face's Mo and 4 bonds between its C and the face's Mo", "shortest_distances_Å": {"its Mo to the face's Mo": 2.65, "its O to the face's Mo": 2.0, "its C to the face's Mo": 2.25}, "its_most_stretched_bond": "Mo–O, by 22%", "bader_charge_of_the_bound_molecule_e": -2.66, "binding_energy_eV": {"r²SCAN+rVV10": -6.31, "rev-vdW-DF2": -5.73, "optB88-vdW": -5.69, "spread": "0.62 eV (10%)"}, "vibrations": "calculated", "desorption": {"log10_prefactor_per_second_at_250_C": 22.5, "log10_rate_constant_per_second": {"r²SCAN+rVV10": [-52.9, -38.5, -28.7], "rev-vdW-DF2": [-46.1, -32.9, -24.1], "optB88-vdW": [-45.5, -32.5, -23.7], "spread": [7.4, 6.0, 5.0]}}}, "fastest_reaction_by_r²SCAN+rVV10_at_250_C": {"equation": "MoO₂(acac)₂ → C₁₀H₁₃MoO₆* + H*, by C–H scission", "doubts": ["Some of these results are doubtful; see the notes after them."], "sort": "scission of one of its C–H bonds", "lengths_at_its_top_Å": {"C–H, parting": 1.47}, "bader_charge_of_the_gas's_atoms_at_its_end_e": -3.12, "reaction_energy_eV": {"r²SCAN+rVV10": -7.45, "rev-vdW-DF2": -6.67, "optB88-vdW": -6.62, "spread": "0.83 eV (11%)"}, "vibrations": "calculated", "notes_on_the_results": {"doubts": ["Its reaction energy is that of a lower form of the product, to which no way was calculated."]}}, "other_reactions": [{"equation": "MoO₂(acac)₂ → MoO(acac)₂* + O*", "doubts": ["Some of these results are doubtful; see the notes after them."], "r²SCAN+rVV10": {"reaction_energy_eV": -7.48}, "notes_on_the_results": {"doubts": ["Another proposed path, which might be lower, came to nothing in DFT.", "Its top has no imaginary vibration among the atoms that were moved, so it's very flat, or needs more of the face to move.", "One of its bonds parts where no saddle was located, so its saddle is that of another stage.", "In its product's settled form a further bond (Mo–O) is 33% longer than in the gas, and so has all but parted.", "Its reaction energy is that of a lower form of the product, to which no way was calculated."]}}], "notes_on_the_results": {"doubts": ["The bound molecule has a bond far longer than in the gas (Mo–O, by 22%), so it's only loosely called whole.", "One of its paths starts from a minimum at about -6.7 eV in r²SCAN+rVV10, which lies below the bound molecule but wasn't counted as whole. A molecule that settles there is held more firmly, and may face higher barriers, than is given."]}}, "Al₂O₃": {"cell": "2.22 nm², 222 atoms before the gas, 1×1 k-points and 540 eV", "doubts": ["Some of these results are doubtful; see the notes after them."], "whole_molecule": {"held_by": "1 bond between its O and the face's Al and 1 hydrogen bond between its O and the face's H", "shortest_distances_Å": {"its O to the face's Al": 1.89, "its O to the face's H": 2.28}, "its_most_stretched_bond": "Mo–O, by 3%", "bader_charge_of_the_bound_molecule_e": -0.01, "binding_energy_eV": {"r²SCAN+rVV10": -2.11, "rev-vdW-DF2": -1.88, "optB88-vdW": -2.26, "HSE06-D3(BJ)": -2.2, "ωB97M-V": -2.09, "spread": "0.38 eV (18%)"}, "vibrations": "calculated", "desorption": {"log10_prefactor_per_second_at_250_C": 20.7, "log10_rate_constant_per_second": {"r²SCAN+rVV10": [-3.1, 1.5, 4.6], "rev-vdW-DF2": [-0.3, 3.7, 6.4], "optB88-vdW": [-4.9, 0.0, 3.3], "HSE06-D3(BJ)": [-4.1, 0.6, 3.8], "ωB97M-V": [-2.9, 1.6, 4.7], "spread": [4.6, 3.7, 3.1]}}}, "fastest_reaction_by_r²SCAN+rVV10_at_250_C": {"equation": "O–H* + MoO₂(acac)₂ → O–MoO₂(acac)* + Hacac", "doubts": ["Its top is the highest structure on the lowest way through all that DFT's search calculated, and may be no true saddle.", "Some of these results are doubtful; see the notes after them."], "sort": "exchange of its acac with the face's O–H", "lengths_at_its_top_Å": {"O–H, parting": 0.98, "H–O, forming": 1.65, "Mo–O, forming": 2.08}, "the_same_with_the_product_settled_to_a_lower_form_which_the_rates_do_not_use_eV": {"r²SCAN+rVV10": -0.96, "rev-vdW-DF2": -0.89, "optB88-vdW": -1.06, "HSE06-D3(BJ)": -1.16, "ωB97M-V": -0.93, "spread": "0.27 eV (28%)"}, "vibrations": "calculated", "log10_prefactor_per_second_at_250_C": 12.7, "notes_on_the_results": {"doubts": ["An approximate top stands in for its transition state, so its rate is rough."]}}, "other_reactions": [{"equation": "O–H* + MoO₂(acac)₂ → O–MoO(OH)(acac)₂*", "doubts": ["Some of these results are doubtful; see the notes after them."], "r²SCAN+rVV10": {"reaction_energy_eV": -1.29}, "notes_on_the_results": {"doubts": ["Its top is a constrained structure, and no saddle.", "At 250 °C its product mostly falls back."]}}, {"equation": "MoO₂(acac)₂ → MoO₂(acac)* + acac* (one of its paths)", "doubts": ["Some of these results are doubtful; see the notes after them."], "r²SCAN+rVV10": {"reaction_energy_eV": -0.62}, "notes_on_the_results": {"doubts": ["It rises to its products, with no saddle.", "At 250 °C its product mostly falls back.", "Another proposed path, which might be lower, came to nothing in DFT."]}}, {"equation": "MoO₂(acac)₂ → MoO₂(acac)* + acac* (one of its paths)", "r²SCAN+rVV10": {"reaction_energy_eV": -1.23}, "notes_on_the_results": {"doubts": ["No path was found."]}}], "notes_on_the_results": {"doubts": ["One of the face's protons moved to, or well towards, another atom under the bound molecule. The binding includes that, and no barrier to it was searched for.", "D3's coefficients for Mo switch near these structures, by a step of about 0.12 eV for each such atom, so HSE06-D3(BJ)'s values are less sure."]}}}, "inhibitor_on_the_clean_surfaces": {"Mo(110)": {"cell": "1.12 nm², 64 atoms before the gas, 3×3 k-points and 510 eV", "whole_molecule": {"held_by": "1 bond between its N and the face's Mo", "shortest_distances_Å": {"its N to the face's Mo": 2.45}, "its_most_stretched_bond": "Si–N, by 5%", "bader_charge_of_the_bound_molecule_e": -0.12, "binding_energy_eV": {"r²SCAN+rVV10": -1.33, "rev-vdW-DF2": -1.1, "optB88-vdW": -1.15, "spread": "0.23 eV (17%)"}, "vibrations": "calculated", "desorption": {"log10_prefactor_per_second_at_250_C": 18.6, "log10_rate_constant_per_second": {"r²SCAN+rVV10": [3.2, 6.1, 8.1], "rev-vdW-DF2": [5.9, 8.4, 10.0], "optB88-vdW": [5.3, 7.9, 9.6], "spread": [2.7, 2.3, 1.9]}}}, "fastest_reaction_by_r²SCAN+rVV10_at_250_C": {"equation": "SiMe₃(NMe₂) → C₅H₁₄NSi* + H*, by C–H scission", "doubts": ["Some of these results are doubtful; see the notes after them."], "sort": "scission of one of its C–H bonds", "lengths_at_its_top_Å": {"C–H, parting": 1.43}, "bader_charge_of_the_gas's_atoms_at_its_end_e": -1.11, "reaction_energy_eV": {"r²SCAN+rVV10": -2.35, "rev-vdW-DF2": -2.03, "optB88-vdW": -1.97, "spread": "0.38 eV (16%)"}, "vibrations": "calculated", "log10_prefactor_per_second_at_250_C": 12.0, "notes_on_the_results": {"doubts": ["Its reaction energy is that of a lower form of the product, to which no way was calculated."]}}, "other_reactions": [{"equation": "SiMe₃(NMe₂) → SiC₄H₁₂N* + CH₃*", "doubts": ["Some of these results are doubtful; see the notes after them."], "r²SCAN+rVV10": {"reaction_energy_eV": -2.36}, "notes_on_the_results": {"doubts": ["Its reaction energy is that of a lower form of the product, to which no way was calculated."]}}, {"equation": "SiMe₃(NMe₂) → SiMe₃* + NMe₂*", "doubts": ["Some of these results are doubtful; see the notes after them."], "r²SCAN+rVV10": {"reaction_energy_eV": -2.42}, "notes_on_the_results": {"doubts": ["No path was found.", "On its path the molecule comes near its periodic image, so the values include that contact."]}}]}, "Al₂O₃": {"cell": "1.11 nm², 111 atoms before the gas, 1×1 k-points and 540 eV", "whole_molecule": {"held_by": "1 bond between its N and the face's Al", "shortest_distances_Å": {"its N to the face's Al": 2.11}, "its_most_stretched_bond": "Si–N, by 6%", "bader_charge_of_the_bound_molecule_e": 0.01, "binding_energy_eV": {"r²SCAN+rVV10": -1.18, "rev-vdW-DF2": -1.04, "optB88-vdW": -1.27, "HSE06-D3(BJ)": -1.15, "ωB97M-V": -1.3, "spread": "0.26 eV (22%)"}, "vibrations": "calculated", "desorption": {"log10_prefactor_per_second_at_250_C": 20.1, "log10_rate_constant_per_second": {"r²SCAN+rVV10": [7.9, 10.2, 11.8], "rev-vdW-DF2": [9.6, 11.6, 12.9], "optB88-vdW": [6.8, 9.4, 11.1], "HSE06-D3(BJ)": [8.2, 10.5, 12.0], "ωB97M-V": [6.4, 9.1, 10.8], "spread": [3.2, 2.5, 2.1]}}}, "fastest_reaction_by_r²SCAN+rVV10_at_250_C": {"equation": "O–H* + SiMe₃(NMe₂) → O–SiMe₃* + HNMe₂", "doubts": ["Some of these results are doubtful; see the notes after them."], "sort": "exchange of its NMe₂ with the face's O–H", "lengths_at_its_top_Å": {"O–H, parting": 1.99, "H–N, forming": 1.04, "Si–O, forming": 2.71}, "reaction_energy_with_the_by_product_in_the_gas_eV": {"r²SCAN+rVV10": -1.04, "rev-vdW-DF2": -0.95, "optB88-vdW": -1.1, "HSE06-D3(BJ)": -1.12, "ωB97M-V": -1.07, "spread": "0.17 eV (16%)"}, "desorption_barrier_of_the_by_product_eV": {"r²SCAN+rVV10": 0.86, "rev-vdW-DF2": 0.82, "optB88-vdW": 0.94, "HSE06-D3(BJ)": 0.86, "ωB97M-V": 0.81, "spread": "0.13 eV (15%)"}, "vibrations": "calculated", "log10_prefactor_per_second_at_250_C": 13.1, "notes_on_the_results": {"doubts": ["Its saddle is very loose, or another motion's."]}}, "other_reactions": [{"equation": "SiMe₃(NMe₂) → SiMe₃* + NMe₂*", "r²SCAN+rVV10": {"reaction_energy_eV": 0.02}, "notes_on_the_results": {"doubts": ["At 250 °C its product mostly falls back."]}}]}}, "inhibitor_layers": {"Mo(110)": {"form": "a layer of SiC₅H₁₄N from SiMe₃(NMe₂), held by C–Mo and N–Mo bonds (SiMe₃(NMe₂) → SiC₅H₁₄N* + ½ H₂)", "molecules_in_the_cell": 3, "molecules_per_nm2": 2.0, "height_Å": 5.5, "bonds_to_the_face": {"C–Mo": {"for_each_molecule": 2.3, "mean_Å": 2.36}, "N–Mo": {"for_each_molecule": 1.0, "mean_Å": 2.44}}, "share_of_the_face_hidden_from_above": 0.82, "widest_opening_from_above_Å": 1.9, "widest_opening_with_one_missing_Å": 7.2, "energy_of_adding_the_first_eV": {"r²SCAN+rVV10": -1.64, "rev-vdW-DF2": -1.46, "optB88-vdW": -1.42, "spread": "0.22 eV (13%)"}, "loss_by_heat": {"equation": "C₅H₁₄NSi* → CH₂* + C₄H₁₂NSi*", "doubts": ["Only the scission of one of each molecule's Si–C bonds was searched. Its other bonds may part far sooner.", "Some of these results are doubtful; see the notes after them."], "reaction_energy_eV": {"r²SCAN+rVV10": -0.34, "rev-vdW-DF2": -0.27, "optB88-vdW": -0.13, "spread": "0.21 eV (62%)"}, "vibrations": "calculated and estimated", "log10_rate_of_crossing_its_top_per_molecule_per_second": {"r²SCAN+rVV10": [9.5, 10.1, 10.5], "rev-vdW-DF2": [9.8, 10.3, 10.7], "optB88-vdW": [8.6, 9.4, 9.9], "spread": [1.2, 0.9, 0.8]}, "notes_on_the_results": {"doubts": ["By r²SCAN+rVV10 at 250 °C its product mostly falls back, so its rate of crossing is an upper limit on its decomposing by this path.", "In C₅H₁₄NSi* → CH₂* + C₄H₁₂NSi* nothing was followed to the gas. Its products lie where the path ended, which may be far above their lowest places. So the molecule may decompose nearly as fast as it crosses that top."]}}, "loss_by_H₂": {"equation": "C₅H₁₄NSi* + H₂ → SiMe₃(NMe₂) + H*", "doubts": ["Some of these results are doubtful; see the notes after them."], "reaction_energy_with_the_by_product_in_the_gas_eV": {"r²SCAN+rVV10": 0.46, "rev-vdW-DF2": 0.46, "optB88-vdW": 0.58, "spread": "0.12 eV (26%)"}, "vibrations": "calculated", "notes_on_the_results": {"doubts": ["Its path passes through a minimum at -1.47 eV in r²SCAN+rVV10, and its rate includes the wait there, with another state's vibrations standing in for that minimum's.", "This is of H₂'s binding. The bound molecule has a bond far longer than in the gas (H–H, by 25%), so it's only loosely called whole.", "The layer is crowded, in that its weakest molecule gains 0.4 eV less than a lone one in r²SCAN+rVV10. Any one molecule's loss can relieve that, so a fast loss may only thin the layer."]}}}, "Al₂O₃": {"form": "a layer of SiC₃H₉ from SiMe₃(NMe₂), held by Si–O bonds, in place of some of the face's H (SiMe₃(NMe₂) + H* → SiC₃H₉* + C₂H₇N)", "molecules_in_the_cell": 3, "molecules_per_nm2": 2.7, "height_Å": 3.8, "bonds_to_the_face": {"Si–O": {"for_each_molecule": 1.0, "mean_Å": 1.63}}, "share_of_the_face_hidden_from_above": 0.8, "widest_opening_from_above_Å": 3.7, "widest_opening_with_one_missing_Å": 4.5, "face's_protons_left_in_the_cell": {"O–H": 5}, "energy_of_adding_the_first_eV": {"r²SCAN+rVV10": -1.11, "rev-vdW-DF2": -0.98, "optB88-vdW": -1.13, "HSE06-D3(BJ)": -1.21, "ωB97M-V": -1.12, "spread": "0.23 eV (21%)"}, "loss_by_heat": {"equation": "C₃H₉OSi* + H* → C₃H₁₀OSi", "note": "In r²SCAN+rVV10 its top is crossed far faster than this, and the rate is set by the escape of what leaves.", "reaction_energy_with_the_by_product_adsorbed_eV": {"r²SCAN+rVV10": 0.43, "rev-vdW-DF2": 0.39, "optB88-vdW": 0.38, "HSE06-D3(BJ)": 0.45, "ωB97M-V": 0.38, "spread": "0.07 eV (16%)"}, "reaction_energy_with_the_by_product_in_the_gas_eV": {"r²SCAN+rVV10": 1.61, "rev-vdW-DF2": 1.56, "optB88-vdW": 1.82, "HSE06-D3(BJ)": 1.65, "ωB97M-V": 1.65, "spread": "0.26 eV (16%)"}, "vibrations": "calculated", "log10_rate_per_molecule_per_second": {"r²SCAN+rVV10": [0.8, 4.3, 6.6], "rev-vdW-DF2": [1.3, 4.7, 7.0], "optB88-vdW": [-1.7, 2.3, 5.0], "HSE06-D3(BJ)": [0.3, 3.9, 6.3], "ωB97M-V": [0.2, 3.8, 6.3], "spread": [3.0, 2.4, 2.0]}}, "loss_by_H₂": {"equation": "C₃H₉OSi* + H₂ → C₃H₁₀OSi + H*", "reaction_energy_with_the_by_product_in_the_gas_eV": {"r²SCAN+rVV10": 2.01, "rev-vdW-DF2": 1.84, "optB88-vdW": 2.13, "HSE06-D3(BJ)": 1.99, "ωB97M-V": 2.03, "spread": "0.29 eV (14%)"}, "vibrations": "calculated"}}}, "precursor_on_a_full_layer": {"Mo(110)": {"note": "These take the layer as given, though r²SCAN+rVV10 doesn't show it to stay at 150 or 250 or 350 °C.", "cell": "1.54 nm², with 151 atoms in the slab and its layer, 2×2 k-points and a cutoff of 540 eV", "doubts": ["Some of these results are doubtful; see the notes after them."], "not_searched": ["The products of scission of its Mo–O bond didn't keep their bonds as DFT relaxed them.", "The products of an attack at the N that anchors the inhibitor, with a ligand going to the face's Mo didn't keep their bonds as DFT relaxed them."], "whole_molecule": {"held_by": "bonding of its Mo to the face's Mo and bonding of its O to the face's Mo", "shortest_distances_Å": {"its O to the face's Mo": 2.06, "its Mo to the face's Mo": 2.47}, "height_of_its_Mo_above_the_undisturbed_layer's_highest_heavy_atom_Å": -2.1, "bader_charge_of_the_bound_molecule_e": -2.18, "binding_energy_eV": {"r²SCAN+rVV10": -3.69, "rev-vdW-DF2": -2.88, "optB88-vdW": -3.23, "spread": "0.81 eV (22%)"}, "vibrations": "estimated", "desorption": {"log10_prefactor_per_second_at_250_C": 23.3, "log10_rate_constant_per_second": {"r²SCAN+rVV10": [-20.1, -11.8, -6.2], "rev-vdW-DF2": [-10.4, -3.9, 0.4], "optB88-vdW": [-14.6, -7.3, -2.4], "spread": [9.7, 7.9, 6.6]}}}, "fastest_reaction_by_r²SCAN+rVV10_at_250_C": {"equation": "MoO₂(acac)₂ → C₁₀H₁₃MoO₆* + H*, by C–H scission", "doubts": ["Some of these results are doubtful; see the notes after them."], "sort": "scission of one of its C–H bonds", "lengths_at_its_top_Å": {"C–H, parting": 1.47}, "reaction_energy_eV": {"r²SCAN+rVV10": -5.42, "rev-vdW-DF2": -4.58, "optB88-vdW": -4.74, "spread": "0.84 eV (15%)"}, "vibrations": "estimated", "log10_prefactor_per_second_at_250_C": 11.8, "notes_on_the_results": {"doubts": ["Its saddle wasn't followed down to the reactants and the products.", "Its own way in had a hump, which isn't counted, since in the learned potential another pose gets to the face more easily. No path between the two was searched.", "The search moved inhibitors by up to 2.8 Å across the face, and the energies include that. No barrier to those moves was calculated, so the layer may block more than this shows."]}}, "notes_on_the_results": {"doubts": ["The search moved inhibitors by up to 2.8 Å across the face, and the energies include that. No barrier to those moves was calculated, so the layer may block more than this shows."]}}, "Al₂O₃": {"note": "These take the layer as given, though r²SCAN+rVV10 doesn't show it to stay at 150 or 250 or 350 °C.", "cell": "1.11 nm², with 147 atoms in the slab and its layer, 1×1 k-points and a cutoff of 540 eV", "doubts": ["Some of these results are doubtful; see the notes after them."], "not_searched": ["The clean face's reaction MoO₂(acac)₂ → MoO₂(acac)* + acac* wasn't searched here.", "The clean face's reaction O–H* + MoO₂(acac)₂ → O–MoO(OH)(acac)₂* wasn't searched here."], "whole_molecule": {"held_by": "hydrogen bonding of its O to the face's H", "shortest_distances_Å": {"its O to the face's H": 2.08}, "height_of_its_Mo_above_the_undisturbed_layer's_highest_heavy_atom_Å": 0.1, "bader_charge_of_the_bound_molecule_e": -0.02, "binding_energy_eV": {"r²SCAN+rVV10": -0.9, "rev-vdW-DF2": -0.76, "optB88-vdW": -1.17, "HSE06-D3(BJ)": -1.0, "ωB97M-V": -0.99, "spread": "0.41 eV (46%)"}, "vibrations": "estimated", "desorption": {"log10_prefactor_per_second_at_250_C": 18.6, "log10_rate_constant_per_second": {"r²SCAN+rVV10": [9.2, 11.0, 12.2], "rev-vdW-DF2": [10.9, 12.4, "at once"], "optB88-vdW": [5.9, 8.4, 10.0], "HSE06-D3(BJ)": [7.9, 10.0, 11.4], "ωB97M-V": [8.1, 10.1, 11.5], "spread": [5.0, 4.0, null]}}}, "other_reactions": [{"equation": "O–[C₃H₉Si]* + MoO₂(acac)₂ → O–MoO(acac)₂(O[C₃H₉Si])*, where the inhibitor's group is in square brackets", "r²SCAN+rVV10": {"reaction_energy_eV": 0.16}, "notes_on_the_results": {"doubts": ["At 250 °C its product mostly falls back."]}}], "notes_on_the_results": {"doubts": ["D3's coefficients for Mo switch near these structures, by a step of about 0.13 eV for each such atom, so HSE06-D3(BJ)'s values are less sure."]}}}, "precursor_on_a_layer_with_one_molecule_missing": {"Mo(110)": {"note": "These take the layer as given, though r²SCAN+rVV10 doesn't show it to stay at 150 or 250 or 350 °C.", "cell": "1.54 nm², with 130 atoms in the slab and its layer, 2×2 k-points and a cutoff of 540 eV", "not_searched": ["No further reaction was searched, since in the learned potential the precursor reacts freely with the face itself."], "whole_molecule": {"held_by": "bonding of its O to the face's Mo, bonding of its Mo to the face's Mo and bonding of its C to the face's Mo", "shortest_distances_Å": {"its O to the face's Mo": 1.88, "its Mo to the face's Mo": 2.73}, "height_of_its_Mo_above_the_undisturbed_layer's_highest_heavy_atom_Å": -2.4, "bader_charge_of_the_bound_molecule_e": -2.5, "binding_energy_eV": {"r²SCAN+rVV10": -5.73, "rev-vdW-DF2": -5.1, "optB88-vdW": -5.21, "spread": "0.63 eV (11%)"}, "vibrations": "estimated", "desorption": {"log10_prefactor_per_second_at_250_C": 22.9, "log10_rate_constant_per_second": {"r²SCAN+rVV10": [-44.8, -31.8, -23.0], "rev-vdW-DF2": [-37.4, -25.8, -18.0], "optB88-vdW": [-38.6, -26.9, -18.9], "spread": [7.4, 6.0, 5.0]}}}, "fastest_reaction_by_r²SCAN+rVV10_at_250_C": {"equation": "MoO₂(acac)₂ → C₁₀H₁₃MoO₆* + H*, by C–H scission", "sort": "scission of one of its C–H bonds", "lengths_at_its_top_Å": {"C–H, parting": 1.47}, "reaction_energy_eV": {"r²SCAN+rVV10": -6.22, "rev-vdW-DF2": -5.53, "optB88-vdW": -5.64, "spread": "0.69 eV (11%)"}, "vibrations": "estimated", "log10_prefactor_per_second_at_250_C": 12.8}}, "Al₂O₃": {"note": "These take the layer as given, though r²SCAN+rVV10 doesn't show it to stay at 150 or 250 or 350 °C.", "cell": "1.11 nm², with 135 atoms in the slab and its layer, 1×1 k-points and a cutoff of 540 eV", "doubts": ["Some of these results are doubtful; see the notes after them."], "not_searched": ["The clean face's reaction MoO₂(acac)₂ → MoO₂(acac)* + acac* wasn't searched here.", "The clean face's reaction O–H* + MoO₂(acac)₂ → O–MoO(OH)(acac)₂* wasn't searched here."], "whole_molecule": {"held_by": "bonding of its O to the face's Al", "shortest_distances_Å": {"its O to the face's Al": 1.96}, "height_of_its_Mo_above_the_undisturbed_layer's_highest_heavy_atom_Å": -1.6, "bader_charge_of_the_bound_molecule_e": -0.04, "binding_energy_eV": {"r²SCAN+rVV10": -1.57, "rev-vdW-DF2": -1.32, "optB88-vdW": -1.83, "HSE06-D3(BJ)": -1.64, "ωB97M-V": -1.62, "spread": "0.51 eV (32%)"}, "vibrations": "estimated", "desorption": {"log10_prefactor_per_second_at_250_C": 20.9, "log10_rate_constant_per_second": {"r²SCAN+rVV10": [3.4, 6.8, 9.0], "rev-vdW-DF2": [6.3, 9.1, 11.0], "optB88-vdW": [0.3, 4.3, 6.9], "HSE06-D3(BJ)": [2.6, 6.1, 8.4], "ωB97M-V": [2.8, 6.3, 8.6], "spread": [6.0, 4.8, 4.1]}}}, "fastest_reaction_by_r²SCAN+rVV10_at_250_C": {"equation": "O–H* + MoO₂(acac)₂ → O–MoO₂(acac)* + Hacac", "sort": "exchange of its acac with the face's O–H", "lengths_at_its_top_Å": {"O–H, parting": 0.96, "H–O, forming": 2.58, "Mo–O, forming": 2.75}, "reaction_energy_with_the_by_product_in_the_gas_eV": {"r²SCAN+rVV10": -0.77, "rev-vdW-DF2": -0.74, "optB88-vdW": -0.91, "HSE06-D3(BJ)": -1.03, "ωB97M-V": -0.72, "spread": "0.31 eV (40%)"}, "desorption_barrier_of_the_by_product_eV": {"r²SCAN+rVV10": 0.77, "rev-vdW-DF2": 0.74, "optB88-vdW": 1.04, "HSE06-D3(BJ)": 0.83, "ωB97M-V": 0.84, "spread": "0.30 eV (39%)"}, "vibrations": "calculated and estimated", "log10_prefactor_per_second_at_250_C": 13.2}, "other_reactions": [{"equation": "O–[C₃H₉Si]* + MoO₂(acac)₂ → O–MoO(acac)₂(O[C₃H₉Si])*, where the inhibitor's group is in square brackets", "doubts": ["Some of these results are doubtful; see the notes after them."], "r²SCAN+rVV10": {"reaction_energy_eV": -1.12}, "notes_on_the_results": {"doubts": ["Its saddle wasn't followed down to the reactants and the products.", "Other bonds changed too, or an inhibitor was pushed up, and the energies include that."]}}], "notes_on_the_results": {"doubts": ["The bound precursor comes within 2.2 Å of its periodic image, so its energy includes that contact.", "D3's coefficients for Mo switch near these structures, by a step of about 0.14 eV for each such atom, so HSE06-D3(BJ)'s values are less sure."]}}}, "run_times": {"about": "Measured hours of all the calculations that this pair draws on, most of which other records share. A card is a GPU.", "programs": ["dft", "dft", "PET-MAD-S 1.6.0", "dft-python", "simple-dftd3 1.7"], "r²SCAN+rVV10": {"core_hours": 3208.65}, "rev-vdW-DF2": {"core_hours": 250.78}, "optB88-vdW": {"core_hours": 234.87}, "HSE06-D3(BJ)": {"core_hours": 91.92, "card_hours": 0.12}, "ωB97M-V": {"core_hours": 409.9, "card_hours": 0.21}, "searches, and other runs": {"core_hours": 1469.39, "card_hours": 0.53}}}